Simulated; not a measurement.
{"formula": "CaNi2Al8", "space_group": "Pbam", "property": "relaxed structure and formation energy", "method": {"name": "r²SCAN", "program": "dft", "known_error": "On alloys and other crystals with few anions or none in our tests, it missed measured formation enthalpies by 0.05 eV per atom and volumes by 1.5% on average. Its competing phases and elements may have used one too. Put on one zero, their energies agreed within 0.13 meV per atom in nine of ten, but about one magnetic run in fifty ended in another state."}, "notes": ["A learned potential took the relaxation's first steps, and DFT finished it. No distortion of lower symmetry was looked for, except any that an order of spins or orbitals brings, so the crystal may be unstable against one.", "The hull is built from a list of measured and predicted phases of these elements, in the same method. Most of those were relaxed by a learned potential and then loosely by DFT, which in a few left the potential's cell as it was.", "In our tests the cohesive energies of 22 transition metals missed by 0.4 eV per atom on average, and a compound carries its elements' errors in proportion.", "The states at the Fermi level are averaged over about 0.1 eV.", "A label such as Ni1 counts that element's sites, in the structure's order.", "The formation energy is relative to fcc Ca, ferromagnetic fcc Ni and fcc Al.", "Our list of phases has no other structure of this formula, so none was compared."], "values": {"formation_energy_eV_per_atom": -0.406, "energy_above_hull_meV_per_atom": 0, "cohesive_energy_eV_per_atom": 4.05, "band_gap_eV": 0.0, "states_at_fermi_level_per_eV_per_atom": 0.31, "unenhanced_sommerfeld_coefficient_mJ_per_K2_per_mol_of_atoms": 0.72, "density_g_per_cm3": 3.5, "volume_Å3_per_atom": 16.12, "magnetic_order": "none", "dimensions_of_bonding": 3, "is_polar": false, "nearest_neighbours_Å": {"Ni–Al": 2.33, "Ca–Al": 3.12}, "neighbours": {"Ca": "13 Al at 3.12 to 3.37 Å", "Ni1 and Ni2": "9 Al at 2.33 to 2.60 Å", "Al1 and Al3": "2 Ni at 2.33 to 2.37 Å (178 to 180° apart), 8 Al at 2.76 to 2.88 Å and 2 Ca at 3.16 to 3.37 Å", "Al2": "4 Ni at 2.43 Å and 8 Al (4 at 2.65 and 4 at 2.87 Å)", "Al4": "3 Ni (1 at 2.45, 1 at 2.52 and 1 at 2.53 Å) and 10 Al at 2.87 to 3.10 Å", "Al5, Al6, Al7, Al8 and Al9": "2 Ni at 2.49 to 2.60 Å, 8 Al at 2.65 to 3.14 Å and 2 Ca at 3.12 to 3.16 Å"}, "shortest_distances_of_other_pairs_Å": {"Ni–Ni": 2.84, "Ca–Ni": 3.95, "Ca–Ca": 3.95}, "lowest_mixture_of_other_formulas": [{"formula": "NiAl3", "space_group": "Pnma", "share_of_atoms": 0.727, "formation_energy_eV_per_atom": -0.412, "structure_is_from": "the Materials Project"}, {"formula": "CaAl2", "space_group": "Fd-3m", "share_of_atoms": 0.273, "formation_energy_eV_per_atom": -0.363, "structure_is_from": "the Materials Project"}], "energy_above_that_mixture_meV_per_atom": -7}, "structure": {"cell": {"a": 12.485, "b": 14.393, "c": 3.947}, "sites": [["Ca", "4g", 0.1593, 0.1824, 0], ["Ni", "4g", 0.0354, 0.5939, 0], ["Ni", "4g", 0.1542, 0.9038, 0], ["Al", "2a", 0, 0, 0], ["Al", "2d", 0, 0.5, 0.5], ["Al", "4g", 0.0982, 0.7464, 0], ["Al", "4g", 0.1589, 0.4552, 0], ["Al", "4h", 0.0252, 0.8678, 0.5], ["Al", "4h", 0.0473, 0.3205, 0.5], ["Al", "4h", 0.1614, 0.6195, 0.5], ["Al", "4h", 0.1667, 0.0106, 0.5], ["Al", "4h", 0.2378, 0.8273, 0.5]], "relaxed_in": "r²SCAN", "before_relaxation": {"source": "a calculated one from the Materials Project", "space_group": "Pbam", "cell": {"a": 12.456, "b": 14.414, "c": 3.942}, "sites": [["Ca", "4g", 0.1585, 0.182, 0], ["Ni", "4g", 0.0361, 0.594, 0], ["Ni", "4g", 0.1537, 0.9038, 0], ["Al", "2a", 0, 0, 0], ["Al", "2d", 0, 0.5, 0.5], ["Al", "4g", 0.0989, 0.7463, 0], ["Al", "4g", 0.1589, 0.455, 0], ["Al", "4h", 0.0256, 0.8675, 0.5], ["Al", "4h", 0.0466, 0.3204, 0.5], ["Al", "4h", 0.1618, 0.619, 0.5], ["Al", "4h", 0.1668, 0.0102, 0.5], ["Al", "4h", 0.2384, 0.8273, 0.5]]}}, "notes_on_the_results": {"notes": ["The relaxed crystal is itself among the listed phases, one from the Materials Project, and the Materials Project or the COD lists a sample in its space group.", "No lower state came from starting with parallel or opposed spins."]}, "run_times": {"relaxation_and_ground_state": ["The learned potential PET-OMat, first guess at the structure, which DFT may not use (44 atoms): 8 s on 4 vCPUs (Intel Xeon).", "r²SCAN single point, 14 runs: from 8 s (44 atoms, 60 k-points, light settings) to 53 s (44 atoms, 60 k-points, spin-polarised, light settings) on 16 vCPUs (AMD EPYC), summing to 6.1 min.", "r²SCAN relaxation, 2 runs (44 atoms): 29 s (56 k-points, 5 steps) and 39 s (132 k-points, 4 steps) on 16 vCPUs (AMD EPYC).", "r²SCAN single point with band energies (44 atoms, 64 k-points, bands at 84 k-points): 53 s on 16 vCPUs (AMD EPYC).", "Together these used 2.2 vCPU-hours."]}}